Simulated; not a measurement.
{"material": "amorphous Ge₈Se₅₀Te₄₂", "nominal_atomic_percent": {"Ge": 8.0, "Se": 50.0, "Te": 42.0}, "how_its_cells_were_made": "A learned potential (a NEP) cooled 6 melts of about 100 atoms (starting temperature 1200 K) at 0.7 K/ps, under 0.3 GPa, and another, PET-MAD, annealed them. VASP, in r²SCAN+rVV10 without spin, then relaxed each glass's atoms and volume at 0 K. The melts were cooled under a load, which was chosen to bring six trial glasses near their measured densities. So fast a quench leaves more disorder than a real glass has, and the composition may really crystallise or unmix.", "cell": "Number 1 of 5. One cell's values scatter about the glass's.", "atoms_in_the_cell": {"Ge": 8, "Se": 50, "Te": 42}, "structure": {"method": "A learned potential's quench, last relaxed in r²SCAN+rVV10 by our DFT code.", "cubic_cell_side_angstrom": 14.83, "positions_angstrom": {"Ge": [[2.23, 9.51, 4.37], [7.42, 3.57, 5.36], [11.96, 10.76, 11.17], [7.05, 12.76, 8.06], [2.48, 6.22, 9.51], [7.59, 7.93, 1.33], [9.46, 1.48, 6.09], [13.01, 12.32, 8.29]], "Se": [[14.68, 12.35, 6.58], [13.18, 14.31, 9.6], [5.7, 4.69, 11.43], [0.14, 5.12, 4.05], [2.54, 12.05, 12.5], [8.72, 14.1, 9.07], [11.72, 6.06, 1.98], [10.19, 6.73, 3.7], [12.31, 9.15, 12.9], [9.65, 3.3, 4.57], [8.68, 8.12, 8.0], [0.61, 3.42, 14.68], [5.89, 14.45, 1.36], [0.38, 7.12, 9.23], [9.79, 8.29, 0.51], [3.82, 5.42, 7.76], [12.38, 8.2, 6.61], [4.08, 2.82, 5.15], [6.84, 11.0, 14.57], [9.87, 10.37, 10.29], [0.61, 3.27, 7.36], [10.04, 12.45, 13.97], [0.01, 9.24, 3.62], [13.96, 1.05, 4.65], [7.59, 2.27, 7.36], [6.18, 0.97, 11.67], [5.89, 8.89, 14.73], [8.95, 14.19, 5.1], [10.93, 11.74, 7.33], [11.54, 1.14, 7.18], [7.72, 10.99, 6.64], [13.69, 10.45, 9.62], [2.69, 11.86, 4.64], [12.98, 5.51, 13.37], [5.58, 14.04, 6.68], [3.5, 7.86, 10.93], [9.28, 1.23, 1.75], [8.87, 3.21, 11.94], [4.06, 5.92, 14.48], [3.64, 8.49, 2.74], [6.63, 5.77, 5.32], [6.0, 2.33, 3.83], [9.49, 6.7, 11.74], [2.27, 10.67, 9.15], [2.93, 0.79, 5.08], [10.9, 2.16, 0.24], [7.57, 9.44, 3.21], [2.99, 8.35, 6.27], [5.69, 11.82, 9.75], [3.55, 13.45, 14.08]], "Te": [[9.94, 4.3, 14.05], [11.17, 12.47, 1.46], [6.42, 6.49, 7.88], [12.92, 4.05, 2.98], [12.39, 0.24, 2.74], [7.84, 13.89, 11.44], [11.65, 13.29, 12.09], [2.05, 1.32, 13.93], [3.95, 2.16, 1.14], [5.36, 8.65, 4.69], [10.66, 6.63, 7.83], [14.24, 14.63, 13.54], [7.0, 5.55, 2.12], [10.75, 1.81, 10.97], [14.63, 5.62, 6.56], [0.55, 13.55, 11.18], [1.77, 12.94, 8.15], [10.9, 8.93, 4.72], [1.23, 1.29, 3.22], [3.81, 2.46, 9.0], [0.26, 13.18, 2.24], [5.33, 11.68, 5.42], [0.57, 7.84, 1.55], [13.6, 11.28, 0.72], [5.96, 7.08, 10.88], [11.47, 3.2, 8.68], [3.89, 0.27, 10.68], [2.96, 12.54, 1.7], [9.49, 9.14, 12.83], [2.36, 3.88, 10.93], [0.3, 8.8, 12.26], [14.64, 3.21, 9.78], [4.57, 10.12, 8.09], [3.12, 4.69, 1.69], [13.45, 2.78, 13.05], [0.66, 6.12, 13.27], [11.72, 6.35, 10.62], [11.3, 13.22, 5.17], [7.6, 0.71, 14.71], [6.71, 12.01, 2.14], [6.44, 4.91, 14.23], [1.54, 9.89, 14.58]]}}, "density": {"method": "The volume that VASP's r²SCAN+rVV10 gave after the learned potential's quench.", "known_error": "It was about 4% under the measured density in 32 chalcogenide glasses and films.", "g_per_cm3": 5.03}, "thermal_conductivity": {"method": "Calculated by the harmonic theory of Allen and Feldman, in r²SCAN+rVV10 without spin, by our plane-wave PAW DFT code. That relaxed the cell's atoms again at its volume, to 0.003 eV/Å, and found its force constants by perturbation theory, at 300 eV and Γ. They were interpolated to 4×4×4 wavevectors. The long-ranged forces of the Born charges are left out in this cell, where the filled and empty levels at that k-point, which may be a defect's, lie within 0.5 eV, and the levels there are smeared by 0.05 eV. A mode's diffusivity sums its couplings to the others by the heat flux, and we gave that sum's delta function a Gaussian's standard deviation of 0.31 meV, which is four spacings of the lower half of the modes. The modes have Bose–Einstein statistics, and the structure is frozen at every temperature. Anharmonicity, the long free paths of sound waves, any electrons' heat and a film's interfaces are left out.", "known_error": "It usually reads low, and it failed its check on changes. For about 35 chalcogenide glasses and films at room temperature, it gave a median of about 0.75 of the measured value, and 0.6 to 1.15 for eight in ten. Most bulk selenides read about 0.7, as did Ge₂Sb₂Te₅, the best-measured film, while one laboratory's films and two Te-rich glasses mostly read high. It followed the changes among bulk Ge–Ga–Se glasses, but among like tellurides it did worse than assuming none. Other temperatures are unchecked, and many such glasses soften or crystallise below 600 K.", "at_300_k_w_per_m_k": 0.131, "along_x_y_and_z_at_300_k_w_per_m_k": [0.137, 0.123, 0.134], "by_temperature_w_per_m_k": {"100 K": 0.124, "150 K": 0.128, "200 K": 0.13, "250 K": 0.131, "300 K": 0.131, "400 K": 0.132, "500 K": 0.132, "600 K": 0.132}}, "notes_on_the_results": {"remarks": ["One melt gave no relaxation. The relaxation stalled."]}, "run_times": ["r²SCAN+rVV10 relaxation, perturbation theory and Allen–Feldman sums in our DFT code (100 atoms): 3,194 s on 16 vCPUs (AMD EPYC)."]}